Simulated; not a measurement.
{"subject": "β-Ga₂O₃ with Ti on 2.5% of the Ga sites (9.5×10²⁰ cm⁻³)", "series": ["Dopants on 2.5% of the Ga sites of β-Ga₂O₃ (9.5×10²⁰ cm⁻³)", "Ti on Ga in β-Ga₂O₃"], "host": {"name": "β-Ga₂O₃", "space_group": "C2/m", "conventional_vectors_ang": {"a": [12.256, 0.0, 0.005], "b": [0.0, 3.04, 0.0], "c": [-1.389, 0.0, 5.641]}, "about": "Its lattice was relaxed beforehand in our DFT code, with r²SCAN.", "conduction_edge_at": "Γ", "valence_edge_at": "a point 0.70 Å⁻¹ from Γ"}, "cell": {"about": "One neutral dopant in a periodic cell with the undoped lattice, so the dopants form an ordered array, all of them substitutional, with no pairs, clusters or compensating defects. It doesn't show whether so much can be dissolved, or how much of it would be active in a real sample. In particular, one neutral dopant can't form a negative DX centre by taking another's electron.", "formula": "Ga39O60Ti", "nearest_dopants_apart_ang": 10.6, "vectors_ang": [[4.74, 7.599, 5.643], [-4.74, 7.599, -5.643], [-2.777, 0.0, 11.282]]}, "structure": {"method": "r²SCAN in VASP 6.6.1 (our patched build), on a k-mesh of 3×3×3, through Γ, with our own optimiser. PBEsol first relaxed 12 starts with no symmetry in a cell of 60 atoms: the dopant on each of the 2 distinct sites, and on the best one or two, with its neighbours moved out or in, with a bond broken in either of two ways, and shaken. r²SCAN then relaxed the lowest few there, each with the symmetry that it nearly had, and the best once more with no symmetry and a bond stretched. The lowest, and up to three others that might be lower at this concentration, were then relaxed in this cell. A form with less symmetry is taken only if it's lower by about 0.03 eV. In r²SCAN, a dopant whose valence differs from the replaced atom's began with a moment, and unless one is given lost it, or was lower without it. A hybrid's own relaxation, which wasn't run, might trap a carrier that this leaves free.", "site": "Ga 4i, beside 6 O", "point_group": "m", "keeps_the_site's_symmetry": true, "dopant's_move_ang": 0.02, "bonds_ang": ["O 1.955", "O 1.996", "O 1.996", "O 2.049", "O 2.134", "O 2.134"], "moment_bohr_magnetons": 0.93, "the_replaced_atom's_bonds_ang": ["O 1.938", "O 1.945", "O 1.945", "O 2.012", "O 2.073", "O 2.073"], "atoms_near_the_dopant_ang": ["Ti 0.000 0.000 0.000", "O 1.929 0.000 0.323", "O -0.384 1.575 1.165", "O -0.384 -1.575 1.165", "O -1.923 0.000 -0.709", "O 0.150 1.584 -1.422", "O 0.150 -1.584 -1.422", "Ga -0.013 3.066 -0.019", "Ga -0.013 -3.066 -0.019", "Ga -1.736 -1.533 -2.112", "Ga -1.736 1.533 -2.112", "Ga -3.255 0.000 0.604", "Ga 0.088 1.530 2.935", "Ga 0.088 -1.530 2.935", "Ga 2.920 -1.535 0.613", "Ga 2.920 1.535 0.613", "O 1.083 0.000 3.191", "Ga 1.480 1.528 -2.727", "Ga 1.480 -1.528 -2.727", "O 2.467 0.000 -2.427", "O -1.363 0.000 -3.253", "O 1.900 -3.039 0.320", "O 1.900 3.039 0.320", "O -2.760 0.000 2.373", "O -1.913 3.049 -0.708", "O -1.913 -3.049 -0.708"]}, "lattice_strain": {"method": "r²SCAN in VASP 6.6.1 (our patched build): the doped cell's stress, less the undoped cell's and corrected for the plane waves' cutoff and the forces left on its atoms, over the host's stiffness. This is the strain that would free the cell, to first order, averaged over the dopant's orientations. It includes the free carriers' own effect. The bands below are at the undoped lattice, and the gap's further change is the undoped host's under this strain, in r²SCAN.", "known_error": "Against measured lattices, for 17 dopants in Si, Ge, diamond, GaAs, GaSb and two oxides, the median error in the strain over the dopants' density was 0.25 Å³, or 9%, with every sign right, which passed our check. In those oxides, Nb's in SrTiO₃ was 1% too large, and Sn's in In₂O₃ 37% too small. It has no layered host. ", "mean_linear_strain_percent": 0.124, "by_axis_percent": {"along a": 0.067, "along b": 0.204, "normal to a and b": 0.101}, "linear_strain_over_the_dopants'_density_ang3": 1.3, "gap's_further_change_eV": -0.029}, "bands": {"method": "Each method is a self-consistent run in VASP 6.6.1 (our patched build) on the structure above, with a Gaussian smearing of 0.08 eV and no spin–orbit coupling. Our own script unfolds its orbitals by projecting them on the host's Bloch states. A doped cell's band edge is where most of the weight of the host's edge state has gone, so the dopant's own states may lie in the gap beyond it. Where the dopant splits degenerate states, an edge or valley is the mean of those that fold onto one k-point of the cell. Changes are from the same cell with no dopant, and an edge's own shift is against the mean potential at the cores of the host's atoms beyond the dopant's neighbours. A share on an atom is that of the weight within all the atoms' spheres. Carriers count as free where over half of their orbital (or 35%, if that gives a whole number of them) lies on the host's few states nearest the edge, or nearly all on its nearest dozen, and the edge itself holds some. Two filled orbitals that share one such state evenly count as one. The plane waves reach 430 eV, with the PAW files Ga_d_GW, O_GW and Ti_sv. The undoped host's Fermi surface for that many carriers comes from fine k-meshes of its primitive cell, in the same method, at 0 K, and gives the rigid bands' values. The unfolded band's shift and slope at one pair of k-points then give the values with the dopant, and those with the same carriers in a uniform background in its place. Those points lie away from the array's Bragg planes, on HSE06's surface for the nearest of 0.5, 1, 2 or 3 carriers in the cell. An ordered array also slows an orbital just by mixing in the host's states that it folds nearby, as a random alloy wouldn't. So the slope is divided by that which the same mixture of up to 14 of the nearest would have in the rigid bands. The Fermi level and the edges keep the array's repulsion between those states, except among nearly level ones, whose mean is taken. The optical mass is ne²/ε₀ωp², with ωp unscreened, so a measured plasma edge lies lower by about √ε∞. It has no enhancement by phonons. None of these functionals has the carriers' dynamical screening, which narrows a real doped crystal's gap, and only the hybrid has part of their exchange. The absorption edge is the lowest vertical transition that the carriers don't block, whether or not it's allowed, with no excitons or band tails. The band that holds no carriers is taken to shift as its edge does. The array folds host states near the conduction edge onto each other, and the dopant's self-consistent potential mixes them. The scattering potential is the root-mean-square matrix element between those that first become nearly level, about 1.19 eV from the edge and 0.67 Å⁻¹ apart, times the cell's volume. Where a second band is nearly level at the same wavevector, the mean includes the element with it too, which may be zero by symmetry. In the Born approximation the rate of scattering between them goes as its square. It isn't a mobility, and says nothing of scattering between other states. It's left out where the dopant mixes them strongly with further levels. Levels are from the doped cell's valence edge, and their ranges are over the k-points that were run. The dopant's own are the states with over a quarter of their weight on it, within the energies that were looked at.", "known_error": "The masses missed our check against measured plasma energies: for 10 pairs of host and dopant, HSE06's median error was 32%, and the meta-GGAs' 19 to 34%. In HSE06, Mo in In₂O₃ got no mass, and counts as a miss. P in Ge was within 1%, Sn in In₂O₃ about 10% too light, C in GaAs 45% too heavy, and Nb in SrTiO₃ 65% too light. Two labs' masses for Al in ZnO themselves differ by a factor of 1.8. The rise of the absorption edge, or of the Fermi level over the valence edge, missed our check: for 10 donors in oxides and GaN, HSE06's was always above the measured one, by a median of 0.24 eV, or 82%, and the meta-GGAs' by 0.23 to 0.29 eV. It had the right order in 39 of the 41 pairs of one lab's samples that differ by over 0.05 eV. The gap's narrowing by carriers missed our check: for Si in β-Ga₂O₃ and Zn in GaAs, HSE06 gave only about 12% of that inferred from measurements, and the meta-GGAs about 5%. Which of a dopant's carriers are bound, and its own levels, weren't checked against measurements, and one dopant in a cell can't be a mixture of charge states. Mo on 6.25% of In₂O₃'s In sites has no free electrons here in HSE06, though measured Mo-doped films have 2 to 5×10²⁰ cm⁻³. In our tests on F in ZnO and Al in Si, a cutoff of 620 eV with finer grids moved the meta-GGAs' change of gap, Fermi level and mass by at most 1%. For Al in 54 atoms of Si, a finer k-mesh moved HSE06's by 3%, 1% and under 1%. The array's shape matters. For 147 dopants in two shapes of cell, scaled to one concentration, r²SCAN's change of gap differed by a median of 0.012 eV (28% of it), and for one in ten by over 0.04 eV, or more than its own size. Between two shapes of cell, for 120 donors and acceptors in r²SCAN, the dopant's effect on the Fermi level differed by a median of 0.006 eV (2% of its depth), and for one in ten by over 0.04 eV (9%). Its effect on the mass differed by under 4% of the mass for nine in ten. ", "r²SCAN, a meta-GGA": {"k_mesh": "3×3×3, through Γ", "spin": "It was started with a moment, and the array's moments are all parallel. An edge's level is the two spins' mean.", "outcome": "States that aren't host-like lie at the Fermi level and pin it, so each dopant gives about 0.14 free electrons to the host's conduction band, or 1.3×10²⁰ cm⁻³. That is our estimate of what the band holds once it has one Fermi level with those states, whose own levels are held fixed. The run's coarse k-mesh counts 0.07. It's more sensitive still to the dopant's bonds, which are r²SCAN's in every method. ", "moment_bohr_magnetons": {"cell": 0.93, "in_the_dopant's_sphere": 0.81, "in_its_neighbours'": -0.03}, "undoped_gap_eV": 2.964, "gap_change_eV": 0.087, "conduction_edge": {"shift_eV": 0.074, "weight_kept_percent": 97, "on_the_dopant_percent": 0.9, "minority_spin_over_majority_eV": 0.008}, "valence_edge": {"shift_eV": -0.014, "weight_kept_percent": 99, "on_the_dopant_percent": 0.1, "minority_spin_over_majority_eV": -0.001}, "free_electrons": {"with_the_dopant": {"fermi_level_above_the_conduction_edge_eV": 0.331, "fermi_level_above_the_valence_edge_eV": 3.382, "absorption_edge's_rise_eV": 0.417}, "undoped_with_rigid_bands": {"fermi_level_above_the_conduction_edge_eV": 0.337, "absorption_edge's_rise_eV": 0.337, "optical_mass_in_electron_masses": 0.307, "optical_mass_by_axis": {"along a": 0.312, "along b": 0.312, "normal to a and b": 0.299}, "unscreened_plasma_energy_eV": 0.773, "states_at_the_fermi_level_per_eV_cm3": 6.5e+20}, "rigid_bands'_change_with_spin_orbit_coupling": {"fermi_level's_depth_eV": 0.0, "optical_mass_percent": 0}}, "conduction_band_at_the_level_that_one_electron_for_each_dopant_would_reach": {"slope_over_the_undoped_band's": 0.98, "with_only_the_seven_nearest_put_down_to_the_array": 0.98, "with_the_array's_own_slowing": 0.97, "weight_kept_percent": 97, "on_the_dopant_percent": 1.4, "mostly_in_its_shell": "d", "on_the_replaced_atom_when_undoped_percent": 1.3}, "scattering_potential_for_electrons_eV_ang3": 31.0, "dopant's_own_levels": [{"shell": "d", "lies": "in the conduction band", "spin": "majority", "mean_eV": 3.37, "range_eV": [3.36, 3.37], "filled_percent": 93, "on_the_dopant_percent": 88}, {"shell": "d", "lies": "in the conduction band", "spin": "majority", "mean_eV": 4.49, "range_eV": [4.32, 4.71], "filled_percent": 0, "on_the_dopant_percent": 78}, {"shell": "d", "lies": "in the conduction band", "spin": "minority", "mean_eV": 5.04, "range_eV": [4.91, 5.14], "filled_percent": 0, "on_the_dopant_percent": 76}, {"shell": "d", "lies": "in the conduction band", "spin": "minority", "mean_eV": 5.81, "range_eV": [5.66, 5.92], "filled_percent": 0, "on_the_dopant_percent": 60}], "energies_looked_at_eV": [-1.2, 6.6], "notes": ["The sampled k-points lie too far beyond this Fermi surface to give a mass with the dopant."]}, "TASK, a meta-GGA made for band gaps": {"k_mesh": "3×3×3, through Γ", "spin": "It was started with a moment, and the array's moments are all parallel. An edge's level is the two spins' mean.", "outcome": "It gives no free carriers.", "moment_bohr_magnetons": {"cell": 0.99, "in_the_dopant's_sphere": 0.93, "in_its_neighbours'": -0.1}, "undoped_gap_eV": 4.059, "gap_change_eV": 0.089, "conduction_edge": {"shift_eV": 0.08, "weight_kept_percent": 95, "on_the_dopant_percent": 1.8, "minority_spin_over_majority_eV": 0.006}, "valence_edge": {"shift_eV": -0.009, "weight_kept_percent": 99, "on_the_dopant_percent": 0.1, "minority_spin_over_majority_eV": -0.004}, "gap_between_the_cell's_filled_and_empty_bands_at_the_k_points_run_eV": 0.21, "impurity_bands_in_the_gap": [{"spin": "majority", "mean_eV": 3.93, "range_eV": [3.92, 3.93], "filled_percent": 99, "on_the_dopant_percent": 89, "on_its_neighbours_percent": 5, "can_hold_electrons": 1}], "dopant's_own_levels": [{"shell": "d", "lies": "in the gap", "spin": "majority", "mean_eV": 3.93, "range_eV": [3.92, 3.93], "filled_percent": 99, "on_the_dopant_percent": 89}, {"shell": "d", "lies": "in the conduction band", "spin": "majority", "mean_eV": 5.07, "range_eV": [4.99, 5.16], "filled_percent": 0, "on_the_dopant_percent": 88}, {"shell": "d", "lies": "in the conduction band", "spin": "minority", "mean_eV": 6.04, "range_eV": [5.79, 6.14], "filled_percent": 0, "on_the_dopant_percent": 77}, {"shell": "d", "lies": "in the conduction band", "spin": "minority", "mean_eV": 6.8, "range_eV": [6.69, 6.96], "filled_percent": 0, "on_the_dopant_percent": 60}, {"shell": "d", "lies": "in the conduction band", "spin": "majority", "mean_eV": 7.02, "range_eV": [6.64, 7.37], "filled_percent": 0, "on_the_dopant_percent": 42}], "energies_looked_at_eV": [-1.2, 7.6], "notes": ["The cell's own gap is narrower than that between these edges, since other states lie between them."]}, "LAK, a meta-GGA made for gaps and bonding": {"k_mesh": "3×3×3, through Γ", "spin": "It was started with a moment, and the array's moments are all parallel. An edge's level is the two spins' mean.", "outcome": "States that aren't host-like lie at the Fermi level and pin it, so each dopant gives about 0.03 free electrons to the host's conduction band, or 2.9×10¹⁹ cm⁻³. That is our estimate of what the band holds once it has one Fermi level with those states, whose own levels are held fixed. The run's coarse k-mesh counts 0.07. It's more sensitive still to the dopant's bonds, which are r²SCAN's in every method. ", "moment_bohr_magnetons": {"cell": 0.93, "in_the_dopant's_sphere": 0.82, "in_its_neighbours'": -0.03}, "undoped_gap_eV": 3.245, "gap_change_eV": 0.081, "conduction_edge": {"shift_eV": 0.068, "weight_kept_percent": 85, "on_the_dopant_percent": 7.3, "split_in_the_majority_spin_between": [{"shift_eV": 0.059, "weight_percent": 85}, {"shift_eV": 0.167, "weight_percent": 13}], "minority_spin_over_majority_eV": 0.018}, "valence_edge": {"shift_eV": -0.013, "weight_kept_percent": 99, "on_the_dopant_percent": 0.1, "minority_spin_over_majority_eV": -0.001}, "free_electrons": {"with_the_dopant": {"fermi_level_above_the_conduction_edge_eV": 0.121, "fermi_level_above_the_valence_edge_eV": 3.448, "absorption_edge's_rise_eV": 0.203}, "undoped_with_rigid_bands": {"fermi_level_above_the_conduction_edge_eV": 0.123, "absorption_edge's_rise_eV": 0.124, "optical_mass_in_electron_masses": 0.286, "optical_mass_by_axis": {"along a": 0.288, "along b": 0.291, "normal to a and b": 0.279}, "unscreened_plasma_energy_eV": 0.371, "states_at_the_fermi_level_per_eV_cm3": 3.6e+20}}, "conduction_band_at_the_level_that_one_electron_for_each_dopant_would_reach": {"slope_over_the_undoped_band's": 0.98, "with_only_the_seven_nearest_put_down_to_the_array": 0.98, "with_the_array's_own_slowing": 0.97, "weight_kept_percent": 97, "on_the_dopant_percent": 1.2, "mostly_in_its_shell": "d", "on_the_replaced_atom_when_undoped_percent": 1.3}, "dopant's_own_levels": [{"shell": "d", "lies": "in the conduction band", "spin": "majority", "mean_eV": 3.41, "range_eV": [3.4, 3.41], "filled_percent": 93, "on_the_dopant_percent": 89}, {"shell": "d", "lies": "in the conduction band", "spin": "majority", "mean_eV": 4.7, "range_eV": [4.57, 4.81], "filled_percent": 0, "on_the_dopant_percent": 80}, {"shell": "d", "lies": "in the conduction band", "spin": "minority", "mean_eV": 5.3, "range_eV": [5.17, 5.4], "filled_percent": 0, "on_the_dopant_percent": 77}, {"shell": "d", "lies": "in the conduction band", "spin": "minority", "mean_eV": 6.02, "range_eV": [5.91, 6.11], "filled_percent": 0, "on_the_dopant_percent": 61}, {"shell": "d", "lies": "in the conduction band", "spin": "majority", "mean_eV": 6.37, "range_eV": [6.03, 6.97], "filled_percent": 0, "on_the_dopant_percent": 32}], "energies_looked_at_eV": [-1.2, 6.8], "notes": ["The sampled k-points lie too far beyond this Fermi surface to give a mass with the dopant."]}, "no_result": {"HSE06": "It wasn't run in this cell."}, "agreement": "The methods disagree on the number of free carriers. At the undoped lattice the gap widens in r²SCAN, TASK and LAK."}, "run_times": ["PBEsol relaxation of a doped cell in VASP, 12 runs (60 atoms): 396 to 1,672 s each on 8 vCPUs (AMD EPYC, Intel Xeon).", "r²SCAN relaxation of a doped cell in VASP, 11 runs (60 to 100 atoms): 1,142 to 5,301 s each on 32 vCPUs (AMD EPYC, Intel Xeon).", "r²SCAN bands of the doped cell in VASP (100 atoms): 3,943 s on 32 vCPUs (AMD EPYC).", "r²SCAN bands of the undoped cell in VASP (100 atoms): 1,295 s on 32 vCPUs (AMD EPYC).", "TASK bands of the doped cell in VASP (100 atoms): 3,439 s on 32 vCPUs (AMD EPYC).", "TASK bands of the undoped cell in VASP (100 atoms): 990 s on 32 vCPUs (AMD EPYC).", "LAK bands of the doped cell in VASP (100 atoms): 2,243 s on 32 vCPUs (AMD EPYC).", "LAK bands of the undoped cell in VASP (100 atoms): 1,536 s on 32 vCPUs (AMD EPYC).", "r²SCAN stress of the doped cell in VASP (100 atoms): 3,708 s on 32 vCPUs (Intel Xeon).", "r²SCAN stress of the undoped cell in VASP (100 atoms): 1,698 s on 32 vCPUs (AMD EPYC)."]}